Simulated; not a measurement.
{"formula": "Ag2Al2GeS6", "space_group": "C2/m", "property": "electric field gradients and quadrupole couplings", "method": {"name": "r²SCAN", "program": "dft", "known_error": "In our tests on 74 crystals, 83 quadrupole couplings of various elements lay typically 10% from the measured ones, and within 25% four times in five, though small ones can be far off."}, "notes": ["The gradients are for atoms at rest. Vzz is the tensor's principal value of largest size. A coupling is the size of eQVzz/h, for the isotope's tabulated quadrupole moment Q (Stone, IAEA, INDC(NDS)-0833, 2021). A site's number counts its element's sites in the structure's order.", "The remaining notes are on the crystal's structure and ground state.", "r²SCAN puts Cu's and Ag's filled d levels too high, so such a compound's gap is typically 0.6 to 1.1 eV too narrow, and can close."], "caution": "Some of these results are doubtful; see the notes after them.", "structure": {"cell": {"a": 6.09, "b": 10.412, "c": 7.04, "beta": 91.56}, "sites": [["Ag", "4g", 0, 0.1602, 0], ["Al", "4h", 0, 0.3396, 0.5], ["Ge", "2c", 0, 0, 0.5], ["S", "4i", 0.3322, 0, 0.6902], ["S", "8j", 0.1578, 0.1677, 0.3129]], "relaxed_in": "r²SCAN", "starting_structure": "a calculated one from the Alexandria database"}, "values": {"sites": {"Ag": {"Vzz_1e21_V_per_m2": -19.2, "asymmetry": 0.12}, "Al": {"Vzz_1e21_V_per_m2": 1.08, "asymmetry": 0.1, "Vzz_axis": "towards a neighbouring S", "isotope": "27Al", "quadrupole_coupling_size_MHz": 3.83, "highest_NQR_line_MHz": 1.15}, "Ge": {"Vzz_1e21_V_per_m2": -2.04, "asymmetry": 0.03, "isotope": "73Ge", "quadrupole_coupling_size_MHz": 9.69, "highest_NQR_line_MHz": 1.61}, "S1": {"Vzz_1e21_V_per_m2": 7.41, "asymmetry": 0.29, "isotope": "33S", "quadrupole_coupling_size_MHz": 12.4, "highest_NQR_line_MHz": 6.3}, "S2": {"Vzz_1e21_V_per_m2": -4.98, "asymmetry": 0.9, "isotope": "33S", "quadrupole_coupling_size_MHz": 8.35, "highest_NQR_line_MHz": 4.71}}}, "ground_state": {"method": "r²SCAN", "program": "dft", "energy_above_hull_meV_per_atom": 98, "magnetic_order": "none"}, "notes_on_the_results": {"notes": ["By Löwdin's projections, Al's p orbital along the axis of Vzz holds 0.55 electrons, and the two across it 0.58 each on average. These counts move charge from anions to cations, so they compare only between sites with like neighbours, and to about 0.03 electron. In our tests an imbalance of under 0.2 electron followed the gradient poorly.", "Where the asymmetry is near 1, Vzz's sign and axis say little."]}, "run_times": {"this_property": ["r²SCAN single point with electric field gradients (11 atoms, 180 k-points): 8 s on 4 vCPUs (AMD EPYC).", "r²SCAN single point (11 atoms, 180 k-points): 14 s on 4 vCPUs (AMD EPYC).", "Together these used 88 vCPU-seconds."]}}